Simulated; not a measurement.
{"step": "Ni(CH3)Cl* + H* → NiCl* + CH4*", "face": "NiAl(110)", "about": "Part of a network of reactions for the thermal atomic layer deposition of NiAl on itself. The slab was cut from the crystal at rev-vdW-DF2's lattice (a = 2.881 Å), and is 6.2 Å thick, with its lowest 50% of atoms held and Al and Ni outermost. In rev-vdW-DF2 it had the lowest surface energy of 8 endings of 5 low-index faces that aren't polar, each in its smallest cell, at chemical potentials midway between those of the film's equilibria with its two neighbouring solids. In rev-vdW-DF2's tests of this slab with Cl, CO and an adatom, a finer k-mesh than the energies' moved an energy of adsorption by up to 0.02 eV (1.2%), a wider cell (where the site was the same) by 0.01 eV (1.1%), and more held layers by 0.04 eV (2.9%), where the percentages are of those energies' mean size.", "method": "Plane-wave PAW DFT in our DFT code. rev-vdW-DF2 made the structures and vibrations, from starts that learned potentials proposed, and r²SCAN+rVV10, optB88-vdW and RPBE are single points on those structures. optB88-vdW is close kin to rev-vdW-DF2, so their agreement shows little, and RPBE has no dispersion, so it binds large fragments too weakly. A star marks what is adsorbed. Each fragment is alone in its cell on a clean face, where a film that grows is crowded and rough. Energies are electronic, with no zero-point energy unless they say so. The slab is Al32Ni32, with its lowest 32 atoms held, in a cell of 0.94 nm² by 25 Å, with a dipole correction. Its k-mesh is 2×2 shifted for structures and 3×3 for energies, which are extrapolated from a Gaussian smearing of 0.2 eV. Each energy had a search for lower electronic states. rev-vdW-DF2's also tested for a magnet, and the other methods have spin only where it found one. Wavenumbers are with the slab held still, so by the reduced mass the stretch of a bond to one of its atoms is too low, by up to about half where that atom is much the lighter. Reactants and products are each at their lowest found, and apart, from runs that aren't among those timed here. Atoms count as bonded within 1.22 times the sum of their covalent radii plus 0.1 Å, and hollows of different stacking aren't told apart.", "search": "The learned potential PET-MAD began 18 scans and 40 guesses with the bonds half made, and refined the lowest, which it also tried at 24 other places. Another learned potential climbed from 32 copies of the lowest tops. DFT tried 2 of the lowest paths, and a lower one may exist. Moves between sites and conformers are taken to be faster than the step. One calculator jumped between all these structures, which is the likely cause of any warning on its trajectory's energy.", "known_errors": ["Against 15 barriers of small molecules on Ru, Rh, Ir and NiAl, derived from measurements (three are those of functionals that match molecular beams, one of them RPBE), the mean absolute error was 0.41 eV (46% of the mean size) in rev-vdW-DF2, 0.50 (55%) in r²SCAN+rVV10, 0.35 (39%) in optB88-vdW and 0.16 (18%) in RPBE. On average rev-vdW-DF2 put the 7 from the gas 0.56 eV (77%) too low, the 5 splittings on the surface 0.29 eV (31%) too low and the 3 recombinations 0.28 eV (22%) too high. In rev-vdW-DF2, 29 differences between them of over 0.2 eV (0.87 on average) were 58% off, and 86% had the right sign. So rev-vdW-DF2 missed our pass mark (0.2 eV and 25%, with differences under 50% off and 85% right in sign). RPBE met it. Trends between faces are barely tested. No measured case had a halogen, a precursor or a large ligand, or was on Mo or a silicide.", "In all 26 whole reactions that were checked against tabulated enthalpies (of metal halides, carbonyls and RuO₄), all four methods put the way from the gaseous precursor to the film too far uphill, by a mean 1.6 to 1.9 eV a molecule (47% to 57% of the mean size). Their spread doesn't show this error, and how it's shared among the steps is unknown.", "A random 162 steps were searched again on PET-MAD alone, about three times as hard and from another seed. In rev-vdW-DF2 its top was over 0.1 eV lower (about 14% of a typical barrier) in 24, and that much higher in 11. Only 10 of the lower ones were converged saddles that lead to the products, and those were at most 0.5 eV lower.", "As a test of the program alone, VASP made r²SCAN+rVV10 single points on the same structures for 1099 steps of smaller fragments without spin. Its barriers differed from our DFT code's by a mean 0.004 eV (0.6% of their mean size), and by at most 0.03."], "outcome": "The top is a saddle that was converged on DFT's forces, with a negative curvature along its mode. DFT relaxations from its two sides gave the structures before and after it. Those could stop at 0.05 eV/Å, so either may be a shelf and no true minimum. It's the highest point of a path of several stages, not all of which DFT followed.", "top_above_the_reactants_eV": {"rev-vdW-DF2": 0.4, "r²SCAN+rVV10": 0.48, "optB88-vdW": 0.4, "RPBE": 0.32, "range": "0.16 eV, 40% of their mean size (0.08 eV without RPBE)"}, "reaction_energy_eV": {"rev-vdW-DF2": -0.23, "r²SCAN+rVV10": 0.0, "optB88-vdW": -0.33, "RPBE": -0.58, "range": "0.58 eV, 204% of their mean size (0.33 eV without RPBE)", "signs": "too near zero to tell"}, "rates": {"about": "By transition-state theory, at kT/h over the highest in free energy of the top and the two sides, with no tunnelling, diffusion or count of equivalent paths. Where two fragments meet, a constant is per site, and is to be multiplied by both coverages. The adsorbate's atoms vibrate harmonically on a rigid slab, with imaginary modes and those under 50 cm⁻¹ raised to that, which understates the entropy of what is loosely bound.", "°C": [200, 300, 400], "forward": {"rev-vdW-DF2_zero_point_change_to_the_top_eV": 0.02, "rev-vdW-DF2_prefactor_over_the_top_at_300_°C_per_s": "6.5e+12", "log10_rate_constant_per_s": {"rev-vdW-DF2": [8.3, 9.1, 9.7], "r²SCAN+rVV10": [7.5, 8.4, 9.1], "optB88-vdW": [8.3, 9.1, 9.7], "RPBE": [9.2, 9.8, 10.3], "range": [1.7, 1.4, 1.2], "range_without_RPBE": [0.8, 0.7, 0.6]}}, "backward": {"rev-vdW-DF2_zero_point_change_to_the_top_eV": -0.11, "rev-vdW-DF2_prefactor_over_the_top_at_300_°C_per_s": "2.4e+10", "log10_rate_constant_per_s": {"rev-vdW-DF2": [4.9, 5.9, 6.5], "r²SCAN+rVV10": [6.5, 7.2, 7.6], "optB88-vdW": [3.9, 5.0, 5.8], "RPBE": [2.0, 3.5, 4.5], "range": [4.5, 3.7, 3.1], "range_without_RPBE": [2.6, 2.2, 1.8]}}}, "in_rev-vdW-DF2": {"apart": {"Ni(CH3)Cl*": "Ni to 2 Al and 2 Ni; C to 1 Al; Cl to 1 Al", "H*": "H to 1 Al and 2 Ni", "NiCl*": "Ni to 2 Al and 2 Ni; Cl to 1 Al", "CH4*": "no bond to the slab"}, "along_the_path": {"before": {"eV_against_the_top_on_the_structures_mesh": -0.03, "parting_Ni1–C2_Å": 1.96, "forming_C2–H7_Å": 2.04, "bonded": "Ni to 2 Al and 2 Ni; Cl to 1 Ni; H to 1 Ni"}, "top": {"eV_against_the_top_on_the_structures_mesh": 0.0, "parting_Ni1–C2_Å": 1.99, "forming_C2–H7_Å": 1.68, "bonded": "Ni to 2 Al and 2 Ni; Cl to 1 Ni; H to 1 Ni"}, "after": {"eV_against_the_top_on_the_structures_mesh": -0.47, "parting_Ni1–C2_Å": 2.64, "forming_C2–H7_Å": 1.12, "bonded": "Ni to 2 Al and 2 Ni; Cl to 1 Ni"}}, "at_the_top": {"bonds_to_the_slab_Å": {"Ni1–Al(s)": [2.36, 2.36], "Ni1–Ni(s)": [2.59, 2.6], "Cl6–Ni(s)": [2.35], "H7–Ni(s)": [1.76]}, "own_bonds_Å": {"Ni1–C2": 1.99, "C2–H3": 1.1, "C2–H4": 1.1, "C2–H5": 1.1, "Ni1–Cl6": 2.21, "Ni1–H7": 1.52}, "bader_charge_e": -0.92, "bader_charges_e": {"Ni1": -0.24, "C2": -0.19, "H3": 0.04, "H4": 0.02, "H5": 0.04, "Cl6": -0.52, "H7": -0.07}, "work_function_eV": {"clean": 4.89, "with_it": 4.77}, "d_band_centre_of_the_bonded_atoms_when_clean_eV": -1.53, "largest_move_of_a_slab_atom_Å": 0.21, "wavenumbers_cm-1": "397i 59 63 77 143 166 169 172 269 303 381 468 701 875 1160 1375 1404 1693 2933 3038 3047", "structure_Å": "Ni1 0.00 0.00 1.66; C2 0.94 -0.66 3.29; H3 0.11 -1.23 3.73; H4 1.86 -1.25 3.33; H5 1.08 0.31 3.78; Cl6 -1.71 1.21 2.36; H7 1.24 -0.87 1.65; Al(s) -0.95 -1.28 -0.08; Al(s) 0.89 1.32 -0.08; Ni(s) 1.57 -1.11 -0.07; Ni(s) -1.64 1.16 0.01"}}, "run_times": ["a search for a fragment's poses with the learned potential PET-MAD (70 atoms): 341 s on 16 vCPUs (AMD EPYC).", "a search for a step's saddles with the learned potential PET-MAD (71 atoms): 2,123 s on 16 vCPUs (AMD EPYC).", "rev-vdW-DF2 search for a saddle and its ends in our DFT code, with the learned potential PET-MAD choosing the steps (71 atoms): 2,162 s on 16 vCPUs (AMD EPYC).", "rev-vdW-DF2 relaxation of a slab in our DFT code (64 atoms): 23 s on 16 vCPUs (AMD EPYC).", "rev-vdW-DF2 single point on a slab in our DFT code, with a search for lower electronic states, 3 runs (64 to 71 atoms): 12 to 235 s each on 16 vCPUs (AMD EPYC).", "r²SCAN+rVV10 single point on a slab in our DFT code, with a search for lower electronic states, 2 runs (64 to 71 atoms): 68 to 146 s each on 16 vCPUs (AMD EPYC).", "optB88-vdW single point on a slab in our DFT code, with a search for lower electronic states, 2 runs (64 to 71 atoms): 25 to 54 s each on 16 vCPUs (AMD EPYC).", "RPBE single point on a slab in our DFT code, with a search for lower electronic states, 2 runs (64 to 71 atoms): 17 to 36 s each on 16 vCPUs (AMD EPYC).", "searches for saddles and their ends with a learned potential, and not DFT (71 atoms): 18 s on one shared H100.", "rev-vdW-DF2 force constants of an adsorbate by finite differences in our DFT code, 2 runs (71 atoms): 214 to 299 s each on 16 vCPUs (AMD EPYC)."]}